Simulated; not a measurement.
{"formula": "MoRu", "space_group": "C2/m", "property": "relaxed structure and formation energy", "method": {"name": "r²SCAN", "program": "dft", "known_error": "On alloys and other crystals with few anions or none in our tests, it missed measured formation enthalpies by 0.05 eV per atom and volumes by 1.5% on average. Its competing phases and elements may have used any of our builds. Put on one zero, their energies agreed within 0.13 meV per atom in nine of ten, but about one magnetic run in fifty ended in another state."}, "notes": ["A learned potential took the relaxation's first steps, and DFT finished it. No distortion of lower symmetry was looked for, except any that an order of spins or orbitals brings, so the crystal may be unstable against one.", "The hull is built from a list of measured and predicted phases of these elements, in the same method. Most of those were relaxed by a learned potential and then loosely by DFT, which in a few left the potential's cell as it was.", "In our tests the cohesive energies of 22 transition metals missed by 0.4 eV per atom on average, and a compound carries its elements' errors in proportion.", "The states at the Fermi level are averaged over about 0.1 eV.", "The formation energy is relative to bcc Mo and hcp Ru."], "structure": {"cell": {"a": 10.087, "b": 2.747, "c": 4.757, "beta": 117.86}, "sites": [["Mo", "4i", 0.1141, 0, 0.2798], ["Ru", "4i", 0.3686, 0, 0.2053]], "relaxed_in": "r²SCAN", "before_relaxation": {"source": "a calculated one from the Alexandria database", "space_group": "C2/m", "cell": {"a": 10.137, "b": 2.774, "c": 4.796, "beta": 118.14}, "sites": [["Mo", "4i", 0.1169, 0, 0.283], ["Ru", "4i", 0.3699, 0, 0.2042]]}}, "values": {"formation_energy_eV_per_atom": 0.06, "energy_above_hull_meV_per_atom": 93, "cohesive_energy_eV_per_atom": 5.9, "band_gap_eV": 0.0, "states_at_fermi_level_per_eV_per_atom": 0.59, "unenhanced_sommerfeld_coefficient_mJ_per_K2_per_mol_of_atoms": 1.38, "density_g_per_cm3": 11.23, "volume_Å3_per_atom": 14.57, "magnetic_order": "none", "dimensions_of_bonding": 3, "is_polar": false, "nearest_neighbours_Å": {"Mo–Mo": 2.58, "Ru–Ru": 2.66}, "neighbours": {"Mo": "5 Mo (1 at 2.58, 2 at 2.75 and 2 at 2.90 Å) and 7 Ru at 2.71 to 2.76 Å [anticuboctahedron]", "Ru": "5 Ru (2 at 2.66, 2 at 2.75 and 1 at 2.82 Å) and 7 Mo at 2.71 to 2.76 Å [anticuboctahedron]"}, "lowest_mixture_of_other_formulas": [{"formula": "MoRu3", "space_group": "P6_3/mmc", "share_of_atoms": 0.667, "formation_energy_eV_per_atom": -0.05, "structure_is_from": "the Materials Project"}, {"formula": "Mo", "share_of_atoms": 0.333}], "energy_above_that_mixture_meV_per_atom": 93}, "measured": ["Measured on Mo0.5Ru0.5 (alloy): band gap 0 eV (a metal, no gap)."], "notes_on_the_results": {"notes": ["Another structure of this formula, one from the Materials Project in space group P-6m2, lies 36 meV per atom above the crystal.", "No lower state came from starting with parallel or opposed spins."]}, "run_times": {"relaxation_and_ground_state": ["The learned potential PET-MAD, first guess at the structure, which DFT may not use (4 atoms): 9 s on 4 vCPUs (AMD EPYC).", "r²SCAN single point, 9 runs: from 7 s (4 atoms, 160 k-points, spin-polarised) to 30 s (8 atoms, 320 k-points, spin-polarised, light settings) on 4 vCPUs (Intel Xeon), summing to 2.4 min.", "r²SCAN single point, 2 runs (8 atoms, 320 k-points, spin-polarised, light settings): 15 to 18 s each on 16 vCPUs (Intel Xeon).", "r²SCAN relaxation (4 atoms, 648 k-points, 6 steps): 22 s on 4 vCPUs (Intel Xeon).", "r²SCAN relaxation (4 atoms, 3,645 k-points, 6 steps): 38 s on 16 vCPUs (Intel Xeon).", "r²SCAN single point with band energies (4 atoms, 768 k-points, bands at 986 k-points): 9 s on 16 vCPUs (Intel Xeon).", "Together these used 33 vCPU-minutes."]}}